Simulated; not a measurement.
{"material": "amorphous SiO₂/largely crystalline HfO₂ with an oxide layer of Po", "family": "dipole layers between amorphous silica and largely crystalline hafnia", "design": {"dopant": "Po", "codopant": null, "share": 50}, "added_cations_1e14_per_cm2": {"Po": 7.26}, "method": "Learned potentials made this structure. NEP89 quenched the two films, and PET-MAD relaxed them, and then, with every mass set to 25 u, melted the middle of the stack at 5000 K, held it at 3200 K for 4.5 ps, cooled it to 1400 K in 9 ps and then to 100 K, and relaxed it. r²SCAN at 500 eV (PAW, Γ point, dipole correction) then relaxed it for up to 12 steps, towards 0.12 eV/Å. Atoms tagged 0 stayed where the potentials put them, and those tagged 2 moved as one body. The undoped stacks' and crystalline oxides' values were calculated beforehand in the DFT code, with the same PAW files. A threshold shift is the vacuum step of a blank, which is the same stack with a layer of HfO₂, less this stack's.", "check_against_measurements": "This method missed its check: for six elements, differences between mean shifts were 0.32 V off, where 0.25 was allowed and predicting no change gives 0.44. That supports a large change's direction, and not its size. The other quantities are unchecked. No measured shift was compared for Po.", "limits": "There is no silicon channel, gate metal or fixed charge, and the layer was put at the interface by hand. The potentials have no explicit long-range electrostatics. PET-MAD's energies favour large dipoles more than r²SCAN's do, so it probably exaggerates differences between layers. The slab's free faces can set its gap. The melt's height is fixed by an assumed volume for each oxide, which the added thickness mostly repeats.", "note": "This is one small glass. Its step scatters from glass to glass by 0.6 to 1.2 V, depending on the layer, so only the mean of many is a prediction. A state's shares are as the DFT code divides it among the atoms, and another division would give other shares.", "zero_of_the_shifts": "The blank only adds HfO₂ to HfO₂, which should shift nothing, yet its vacuum step lies 0.26 ± 0.05 V from that of the stack with no layer, for an unknown cause. So the zero of these shifts is unsure by about that much, and those from the blank were mostly more negative than the measured ones.", "threshold_shift_of_all_cells_V": {"mean": -0.785, "standard_error": 0.059, "cells": 126, "mean_from_the_stack_with_no_layer": -0.517}, "r2SCAN": {"vacuum_step_hafnia_less_silica_eV": -1.142, "slab_gap_eV": 3.216, "highest_filled_state_shares": {"O": 0.85, "Si": 0.0, "Hf": 0.03, "Po": 0.12}, "lowest_empty_state_shares": {"O": 0.47, "Si": 0.03, "Hf": 0.04, "Po": 0.46}, "threshold_shift_V": -0.498, "largest_force_left_eV_per_angstrom": 0.199, "dopants": {"Po": {"effective_coordination_number": 3.75, "oxygen_bond_angstrom": 2.092, "share_of_its_oxygens_on_Si": 0.31, "share_of_its_oxygens_on_Hf": 0.46}}, "Si_O_Si_bridges": 44, "oxygens_on_one_Si": 8, "O_O_bonds": 0}, "HSE06_on_that_structure": {"vacuum_step_hafnia_less_silica_eV": -1.223, "slab_gap_eV": 4.034}, "structure_from_the_learned_potentials": {"cell_angstrom": [10.5, 10.5, 29.0], "elements": "O O Si O Si O Si O O O O Si O Si O O Si O O O O O O Si O O O O Si O O O Si Si Si O O Si O O Si O Si O O Si Si O O Si O Si Si O Si Si O O O O O O O O O O O Si O O Si Si O O Hf Hf O O O Hf Hf O O O O Hf Hf O Hf O Hf Hf O O O O O O O Hf Hf O O O O O O O O O Hf Hf O O O Hf Hf O O Hf O Hf O O O O Hf O Hf Hf O Hf Hf O O O O O Hf O Hf O O O O O O O O O O Po Po Po O O Po O Po Po O Po Po O O O O O", "tags": "000011001110110101010000001100001000010110110011101011110100011001001010111221221112122122212111212211112111122112121222212221112221122212121221111111111111111111111111", "positions_angstrom": [[2.664, 7.051, 7.351], [5.564, 3.476, 7.823], [6.219, 0.589, 6.852], [2.446, 10.055, 8.762], [4.168, 4.109, 11.697], [6.764, 10.058, 10.272], [6.163, 3.412, 6.322], [1.375, 8.033, 5.318], [4.776, 0.217, 12.012], [6.68, 6.542, 9.931], [0.268, 7.718, 11.832], [8.824, 4.387, 7.14], [1.698, 3.626, 15.995], [8.319, 9.29, 13.666], [7.292, 1.156, 7.964], [0.642, 5.433, 10.521], [5.41, 6.345, 5.829], [4.076, 7.07, 9.696], [6.736, 7.254, 5.519], [0.353, 9.848, 10.294], [0.376, 8.959, 7.57], [8.032, 5.595, 7.82], [9.531, 3.603, 8.38], [0.558, 3.048, 8.402], [3.46, 4.846, 8.401], [6.916, 9.828, 6.118], [4.799, 3.194, 12.854], [3.091, 7.316, 14.307], [0.179, 8.973, 5.971], [4.008, 6.889, 5.134], [3.392, 2.081, 8.423], [5.607, 4.732, 5.505], [1.045, 4.055, 11.256], [7.649, 8.38, 6.31], [3.836, 6.4, 8.278], [9.908, 4.815, 5.999], [5.872, 1.86, 5.855], [0.226, 9.372, 11.865], [5.21, 6.528, 7.427], [1.348, 7.668, 9.488], [7.729, 2.416, 11.536], [7.77, 8.082, 7.92], [5.287, 6.805, 10.743], [9.232, 7.009, 9.791], [9.162, 8.438, 5.672], [3.307, 0.58, 7.8], [7.899, 6.798, 8.894], [9.274, 9.745, 12.44], [0.033, 3.89, 12.517], [0.934, 4.253, 5.894], [2.542, 4.22, 11.889], [4.21, 3.451, 8.686], [7.313, 1.002, 9.651], [9.611, 2.456, 15.295], [1.117, 9.193, 8.996], [5.986, 9.658, 11.674], [0.987, 2.714, 5.272], [4.425, 3.488, 10.257], [1.383, 4.032, 7.423], [1.86, 5.415, 5.261], [4.829, 0.07, 7.548], [1.043, 3.013, 9.967], [6.447, 2.094, 10.531], [2.594, 0.757, 6.345], [7.766, 3.491, 6.34], [7.568, 1.828, 13.059], [0.278, 0.039, 5.465], [2.464, 6.873, 5.731], [8.68, 1.473, 10.493], [0.528, 1.597, 7.654], [0.238, 6.948, 10.393], [1.073, 1.298, 6.124], [10.198, 1.468, 18.114], [7.801, 3.639, 19.398], [9.037, 5.226, 19.736], [2.616, 8.709, 23.445], [1.146, 8.712, 22.051], [2.558, 6.945, 20.024], [9.116, 8.72, 21.844], [2.618, 1.707, 23.444], [8.962, 1.728, 19.618], [2.28, 8.662, 18.169], [1.353, 10.285, 16.107], [1.47, 10.46, 23.865], [4.977, 1.585, 18.244], [2.617, 5.205, 23.442], [0.034, 3.458, 22.329], [5.072, 7.02, 20.099], [7.87, 5.211, 23.429], [3.915, 6.958, 23.815], [5.28, 6.96, 22.339], [1.036, 10.415, 18.367], [3.914, 10.458, 23.82], [5.054, 3.424, 20.162], [5.304, 5.191, 18.21], [8.57, 7.757, 14.152], [9.117, 1.71, 21.847], [4.66, 9.966, 14.966], [1.149, 5.208, 22.046], [5.278, 10.459, 22.342], [3.59, 1.697, 19.73], [10.01, 5.641, 17.997], [2.474, 10.464, 19.902], [7.472, 8.843, 18.135], [3.862, 8.713, 21.859], [1.247, 6.76, 16.289], [10.324, 6.966, 20.208], [7.779, 6.828, 19.625], [2.282, 1.633, 18.059], [6.392, 8.711, 22.046], [5.281, 3.458, 22.338], [3.771, 5.218, 19.695], [7.774, 10.498, 20.05], [6.394, 1.708, 22.052], [10.261, 8.658, 18.193], [0.035, 6.96, 22.328], [6.201, 7.175, 18.26], [9.167, 6.963, 23.797], [6.724, 10.457, 23.864], [7.869, 8.711, 23.43], [9.12, 5.212, 21.844], [8.902, 8.707, 19.684], [1.47, 3.46, 23.866], [9.165, 10.462, 23.807], [3.866, 1.706, 21.858], [2.769, 1.661, 13.983], [5.933, 5.317, 15.561], [10.292, 10.419, 20.14], [7.872, 1.708, 23.435], [0.032, 10.462, 22.332], [3.914, 3.455, 23.814], [3.605, 8.721, 19.77], [6.314, 10.468, 18.675], [6.394, 5.211, 22.044], [6.725, 3.463, 23.86], [1.472, 6.957, 23.86], [7.472, 6.156, 16.803], [9.165, 3.461, 23.8], [1.154, 6.981, 18.506], [3.866, 5.206, 21.858], [6.17, 3.248, 18.299], [1.148, 1.711, 22.05], [6.726, 6.961, 23.858], [4.949, 8.884, 18.236], [6.417, 3.525, 16.313], [5.409, 8.169, 11.555], [7.489, 1.539, 18.002], [7.983, 3.996, 11.587], [1.295, 9.992, 12.911], [8.621, 10.262, 14.947], [4.014, 4.923, 15.269], [9.321, 6.908, 16.106], [2.106, 5.431, 14.858], [0.946, 0.895, 14.504], [2.58, 3.474, 19.785], [6.858, 9.57, 13.044], [3.629, 8.492, 15.847], [4.872, 5.59, 11.722], [1.229, 3.452, 17.971], [4.731, 1.278, 13.756], [7.094, 5.177, 13.981], [7.845, 1.726, 15.214], [8.84, 5.36, 12.911], [5.282, 7.23, 16.267], [5.02, 10.458, 20.263], [9.737, 5.345, 14.874], [10.176, 3.458, 20.202], [2.384, 5.326, 18.163]]}, "structure_after_r2SCAN": {"cell_angstrom": [10.5, 10.5, 29.0], "elements": "O O Si O Si O Si O O O O Si O Si O O Si O O O O O O Si O O O O Si O O O Si Si Si O O Si O O Si O Si O O Si Si O O Si O Si Si O Si Si O O O O O O O O O O O Si O O Si Si O O Hf Hf O O O Hf Hf O O O O Hf Hf O Hf O Hf Hf O O O O O O O Hf Hf O O O O O O O O O Hf Hf O O O Hf Hf O O Hf O Hf O O O O Hf O Hf Hf O Hf Hf O O O O O Hf O Hf O O O O O O O O O O Po Po Po O O Po O Po Po O Po Po O O O O O", "tags": "000011001110110101010000001100001000010110110011101011110100011001001010111221221112122122212111212211112111122112121222212221112221122212121221111111111111111111111111", "positions_angstrom": [[2.664, 7.051, 7.351], [5.564, 3.476, 7.823], [6.219, 0.589, 6.852], [2.446, 10.055, 8.762], [4.241, 4.14, 11.667], [6.761, 10.05, 10.187], [6.163, 3.412, 6.322], [1.375, 8.033, 5.318], [4.706, 0.268, 11.794], [6.733, 6.579, 9.948], [0.337, 7.684, 11.775], [8.824, 4.387, 7.14], [1.644, 3.476, 15.469], [8.269, 9.35, 13.453], [7.292, 1.156, 7.964], [0.743, 5.423, 10.441], [5.41, 6.345, 5.829], [4.116, 7.115, 9.676], [6.736, 7.254, 5.519], [0.313, 9.823, 10.2], [0.376, 8.959, 7.57], [8.032, 5.595, 7.82], [9.531, 3.603, 8.38], [0.558, 3.048, 8.402], [3.46, 4.846, 8.401], [6.916, 9.828, 6.118], [4.909, 3.262, 12.818], [3.091, 7.231, 13.754], [0.179, 8.973, 5.971], [4.008, 6.889, 5.134], [3.392, 2.081, 8.423], [5.607, 4.732, 5.505], [1.118, 4.046, 11.187], [7.649, 8.38, 6.31], [3.836, 6.4, 8.278], [9.908, 4.815, 5.999], [5.872, 1.86, 5.855], [0.107, 9.331, 11.739], [5.21, 6.528, 7.427], [1.413, 7.668, 9.444], [7.871, 2.498, 11.323], [7.77, 8.082, 7.92], [5.325, 6.86, 10.724], [9.291, 6.973, 9.755], [9.162, 8.438, 5.672], [3.307, 0.58, 7.8], [7.932, 6.801, 8.883], [9.042, 9.511, 12.043], [0.076, 3.903, 12.417], [0.934, 4.253, 5.894], [2.601, 4.227, 11.863], [4.21, 3.451, 8.686], [7.345, 0.977, 9.603], [9.537, 2.568, 15.19], [1.135, 9.183, 8.961], [5.956, 9.736, 11.584], [0.987, 2.714, 5.272], [4.471, 3.48, 10.246], [1.383, 4.032, 7.423], [1.86, 5.415, 5.261], [4.829, 0.07, 7.548], [1.096, 2.984, 9.942], [6.513, 2.098, 10.468], [2.594, 0.757, 6.345], [7.766, 3.491, 6.34], [7.846, 2.072, 12.876], [0.278, 0.039, 5.465], [2.464, 6.873, 5.731], [8.756, 1.456, 10.333], [0.528, 1.597, 7.654], [0.309, 6.932, 10.328], [1.073, 1.298, 6.124], [10.345, 1.487, 17.642], [7.921, 3.601, 18.885], [9.14, 5.194, 19.233], [2.762, 8.669, 22.911], [1.291, 8.672, 21.517], [2.68, 6.894, 19.509], [9.262, 8.68, 21.31], [2.764, 1.668, 22.91], [9.079, 1.696, 19.117], [2.38, 8.62, 17.678], [1.338, 10.37, 15.728], [1.616, 10.421, 23.331], [5.101, 1.552, 17.723], [2.763, 5.166, 22.908], [0.179, 3.419, 21.795], [5.195, 6.967, 19.56], [8.016, 5.171, 22.895], [4.061, 6.918, 23.28], [5.426, 6.92, 21.805], [1.161, 10.379, 17.865], [4.059, 10.419, 23.286], [5.19, 3.393, 19.627], [5.383, 5.137, 17.644], [8.363, 7.82, 13.974], [9.262, 1.67, 21.313], [4.512, 9.911, 14.626], [1.294, 5.168, 21.512], [5.423, 10.42, 21.807], [3.708, 1.66, 19.219], [10.111, 5.576, 17.493], [2.603, 10.425, 19.401], [7.586, 8.785, 17.582], [4.008, 8.674, 21.325], [1.307, 6.765, 15.822], [10.441, 6.92, 19.68], [7.893, 6.792, 19.082], [2.41, 1.61, 17.566], [6.538, 8.671, 21.511], [5.427, 3.419, 21.804], [3.856, 5.165, 19.169], [7.885, 10.451, 19.501], [6.54, 1.668, 21.518], [10.354, 8.603, 17.675], [0.181, 6.92, 21.793], [6.287, 7.14, 17.752], [9.313, 6.923, 23.263], [6.87, 10.418, 23.329], [8.015, 8.671, 22.896], [9.266, 5.172, 21.31], [9.013, 8.671, 19.168], [1.616, 3.42, 23.331], [9.311, 10.423, 23.273], [4.012, 1.667, 21.324], [2.704, 1.609, 13.501], [5.896, 5.257, 15.115], [10.397, 10.376, 19.608], [8.017, 1.669, 22.9], [0.178, 10.423, 21.798], [4.06, 3.415, 23.28], [3.724, 8.684, 19.26], [6.417, 10.416, 18.139], [6.54, 5.171, 21.51], [6.871, 3.423, 23.326], [1.618, 6.917, 23.326], [7.522, 6.072, 16.333], [9.31, 3.421, 23.266], [1.27, 6.923, 18.001], [4.012, 5.166, 21.324], [6.274, 3.223, 17.825], [1.294, 1.671, 21.516], [6.872, 6.922, 23.324], [5.052, 8.846, 17.717], [6.464, 3.451, 15.813], [5.495, 8.197, 11.581], [7.609, 1.509, 17.477], [8.163, 4.07, 11.161], [0.988, 10.058, 12.86], [8.885, 10.376, 14.571], [3.958, 4.912, 14.913], [9.314, 6.917, 15.754], [2.061, 5.373, 14.414], [0.848, 1.111, 14.267], [2.702, 3.436, 19.315], [6.789, 9.873, 12.996], [3.59, 8.309, 15.356], [4.896, 5.633, 11.677], [1.302, 3.37, 17.498], [4.634, 1.267, 13.559], [7.13, 5.154, 13.569], [7.844, 1.742, 14.957], [8.861, 5.383, 12.578], [5.341, 7.186, 15.75], [5.151, 10.418, 19.727], [9.799, 5.43, 14.478], [10.308, 3.427, 19.656], [2.48, 5.263, 17.632]]}, "run_times": ["melt and quench of 2 cells with the learned potential PET-MAD, 64 runs (168 atoms): 2,073 to 5,626 s each on 4 vCPUs (AMD EPYC, Intel Xeon).", "r²SCAN relaxation, 128 runs (168 atoms): 518 to 2,267 s each on 16 vCPUs (AMD EPYC, Intel Xeon).", "HSE06 single point, 4 runs (168 atoms): 678 to 897 s each on 16 vCPUs (AMD EPYC)."]}